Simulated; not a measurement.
{"formula": "SrSbS2F", "space_group": "P-1", "property": "effective masses", "method": {"name": "r²SCAN+rVV10 without spin–orbit coupling or phonons, as the bare bands' conductivity masses, averaged over each edge's carriers at 300 K", "program": "The DFT code and BoltzTraP2 26.3.1", "known_error": "We have no test on bands as narrow as its holes', whose masses depend strongly on the functional, and whose real carriers often hop as small polarons, while in our tests the electrons' masses of 12 semiconductors were 8% off HSE06's."}, "notes": ["The layers lie in the ab plane.", "A carrier's mass is the harmonic mean over directions.", "The distance to the next band is the least at one k-point, among the states within 0.1 eV of the edge.", "Spin–orbit coupling on its heavy atoms can change the masses markedly.", "Values are capped at 50 mₑ. A heavier mass is only rough, and the interpolation's noise can make it far too light.", "Coordinates of k are in the reciprocal axes of the conventional cell.", "The remaining notes are on the crystal's structure and ground state.", "The gap in r²SCAN+rVV10 is typically 20 to 30% too narrow, by our tests."], "structure": {"cell": {"a": 5.785, "b": 5.857, "c": 13.34, "alpha": 85.58, "beta": 86.12, "gamma": 89.84}, "sites": [["Sr", "2i", 0.2318, 0.4792, 0.106], ["Sr", "2i", 0.2682, 0.0162, 0.8939], ["Sb", "2i", 0.2295, 0.9635, 0.3688], ["Sb", "2i", 0.2735, 0.5975, 0.6318], ["S", "2i", 0.1599, 0.3813, 0.3772], ["S", "2i", 0.2186, 0.9615, 0.1909], ["S", "2i", 0.2809, 0.5278, 0.8093], ["S", "2i", 0.335, 0.0203, 0.6291], ["F", "2i", 0.0001, 0.2489, 0.9993], ["F", "2i", 0.5, 0.2516, 0.9992]], "relaxed_in": "r²SCAN+rVV10", "starting_structure": "a calculated one from the Open Quantum Materials Database"}, "values": {"electron_mass_mₑ": 0.41, "electron_masses_by_direction_mₑ": {"along b": 0.15, "along a": 1.1, "normal to the ab plane": "over 50"}, "electron_mass_within_layers_mₑ": 0.27, "electron_density_of_states_mass_mₑ": 1.0, "effective_density_of_conduction_states_at_300_K_per_cm3": 2.7e+19, "conduction_bottom_at": "zone-boundary point k = (0, 0.5, 0)", "distance_to_the_next_conduction_band_eV": 0.39, "hole_mass_mₑ": 3.1, "hole_masses_by_direction_mₑ": {"at 16° from a": 1.8, "at 16° from b": 2.9, "normal to the ab plane": 22}, "hole_mass_within_layers_mₑ": 2.2, "hole_density_of_states_mass_mₑ": 5.4, "effective_density_of_valence_states_at_300_K_per_cm3": 3.1e+20, "valence_top_at": "near k = (−0.39, 0.46, 0.1)", "distance_to_the_next_valence_band_eV": 0.01}, "ground_state": {"method": "r²SCAN+rVV10", "program": "dft", "energy_above_hull_meV_per_atom": 0, "magnetic_order": "none"}, "notes_on_the_results": {"notes": ["Electrons, whose edge lies at the zone-boundary point k = (0, 0.5, 0): 0.15 mₑ along b, 1.14 along a and 61 normal to the ab plane, with a harmonic mean of 0.41. Within the layers the mass runs from 0.15 mₑ along b to 1.14 along a, with a harmonic mean of 0.27. Their density-of-states mass, with all bands and valleys, is 1.05 mₑ. At the edge's own wavevector, the next band lies 0.41 eV higher. Among the states within 0.1 eV of the edge, that vertical distance falls to about 0.39 eV."]}, "run_times": {"this_property": ["r²SCAN+rVV10 single point with band energies, 6 runs (20 atoms, 24 k-points): from 6 s (bands at 1 k-point) to 43 s (bands at 320 k-points) on 16 vCPUs (AMD EPYC), summing to 2.7 min.", "BoltzTraP2, band interpolation and Boltzmann transport (20 atoms, 7 bands, 580 irreducible k-points): 7 s on 4 vCPUs (AMD EPYC).", "Together these used 44 vCPU-minutes."]}}